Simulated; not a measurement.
{"formula": "CaLaO2I", "space_group": "P2_1/m", "property": "effective masses", "method": {"name": "r²SCAN+rVV10 without spin–orbit coupling or phonons, as the bare bands' conductivity masses, averaged over each edge's carriers at 300 K", "program": "The DFT code and BoltzTraP2 26.3.1", "known_error": "We have no test on bands as narrow as its holes', whose masses depend strongly on the functional, and whose real carriers often hop as small polarons, while in our tests the electrons' masses of 12 semiconductors were 8% off HSE06's."}, "notes": ["A carrier's mass is the harmonic mean over directions.", "The distance to the next band is the least at one k-point, among the states within 0.1 eV of the edge.", "Spin–orbit coupling on its heavy atoms can change the masses markedly.", "Coordinates of k are in the reciprocal axes of the conventional cell.", "The remaining notes are on the crystal's structure and ground state.", "The gap in r²SCAN+rVV10 is typically 20 to 30% too narrow, by our tests."], "caution": "Some of these results are doubtful; see the notes after them.", "structure": {"cell": {"a": 7.103, "b": 4.276, "c": 8.133, "beta": 103.99}, "sites": [["Ca", "2e", 0.1288, 0.25, 0.4067], ["La", "2e", 0.1562, 0.25, 0.9005], ["O", "2e", 0.9826, 0.25, 0.1143], ["O", "2e", 0.992, 0.25, 0.6306], ["I", "2e", 0.5352, 0.25, 0.2704]], "relaxed_in": "r²SCAN+rVV10", "starting_structure": "a calculated one from the Alexandria database"}, "values": {"electron_mass_mₑ": 1.1, "electron_masses_by_direction_mₑ": {"along b": 0.68, "at 5° from c": 0.84, "at 5° from the normal to the bc plane": 6.4}, "electron_density_of_states_mass_mₑ": 2.4, "effective_density_of_conduction_states_at_300_K_per_cm3": 9.5e+19, "conduction_bottom_at": "near k = (0.06, 0.48, −0.5)", "distance_to_the_next_conduction_band_eV": 0.0, "hole_mass_mₑ": 3.2, "hole_masses_by_direction_mₑ": {"along b": 1.8, "at 4° from the normal to the ab plane": 2.9, "at 4° from a": 20}, "hole_density_of_states_mass_mₑ": 8.3, "effective_density_of_valence_states_at_300_K_per_cm3": 6e+20, "valence_top_at": "near k = (0.33, 0.3, −0.43)", "distance_to_the_next_valence_band_eV": 0.0}, "ground_state": {"method": "r²SCAN+rVV10", "program": "dft", "energy_above_hull_meV_per_atom": 68, "magnetic_order": "none"}, "notes_on_the_results": {"notes": ["HSE06 puts the conduction bottom at Γ, so the electrons' masses may differ from these.", "HSE06 puts the valence top near k = (0.33, 0, 0.17), so the holes' masses may differ from these.", "With spin–orbit coupling the valence top is at Γ, so the holes' masses may differ from these."]}, "run_times": {"this_property": ["r²SCAN+rVV10 single point with band energies, 6 runs (10 atoms, 36 k-points): from 7 s (bands at 136 k-points) to 22 s (bands at 320 k-points) on 16 vCPUs (Intel Xeon), summing to 81 s.", "r²SCAN+rVV10 single point with band energies (10 atoms, 36 k-points, bands at 2 k-points): 7 s on 4 vCPUs (Intel Xeon).", "BoltzTraP2, band interpolation and Boltzmann transport (10 atoms, 6 bands, 692 irreducible k-points): 26 s on 4 vCPUs (Intel Xeon).", "Together these used 24 vCPU-minutes."]}}